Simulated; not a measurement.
{"formula": "FePt3", "space_group": "Pm-3m", "property": "relaxed structure and ground state", "method": {"name": "r²SCAN", "program": "VASP 6.6.1", "in_general": "The crystal is relaxed with density functional theory in VASP, a plane-wave PAW code, using r²SCAN, a meta-GGA functional, with spin. DFT starts from a learned potential's guess (PET-MAD or PET-OMat) where that lies near the starting structure, and from the starting structure too where the guess goes far. A few collinear magnetic orders are tried wherever a moment survives, and the relaxation keeps the starting symmetry unless such an order lowers it. All this is at 0 K, for perfectly ordered crystals, without zero-point energy, spin–orbit coupling, a Hubbard U or long-range dispersion forces. VASP gives the energies, forces and stresses, and our own optimiser moves the atoms and the cell, with the stress corrected for the finite cutoff.", "caveats": ["In our tests r²SCAN made most magnetic metals' net moments too large, a few by over half. A weak moment can be several times too large, and even a large one may not be real.", "r²SCAN puts the magnetic metals Cr, Fe and Co too low in energy beside many of their compounds, so one that has been made can seem unstable, most of all where that element is among its competing phases. In our tests, the formation energies of CoSb, Co₂P, Zr₂Co, HfCo₂, FeGe, FeSi and Cr₃Si lay about 0.1 to 0.2 eV per atom above measured ones, but those of Pt's alloys with Cr or Fe (CrPt₃, FePt, FePt₃ and Fe₃Pt) lay about as far below."]}, "notes": ["r²SCAN puts the magnetic metals Cr, Fe and Co too low in energy beside many of their compounds, so one that has been made can seem unstable, most of all where that element is among its competing phases. In our tests, the formation energies of CoSb, Co₂P, Zr₂Co, HfCo₂, FeGe, FeSi and Cr₃Si lay about 0.1 to 0.2 eV per atom above measured ones, but those of Pt's alloys with Cr or Fe (CrPt₃, FePt, FePt₃ and Fe₃Pt) lay about as far below.", "In our tests r²SCAN made most magnetic metals' net moments too large, a few by over half. A weak moment can be several times too large, and even a large one may not be real."], "structure": {"cell": {"a": 3.884}, "sites": [["Fe", "1a", 0, 0, 0], ["Pt", "3c", 0, 0.5, 0.5]], "relaxed_in": "r²SCAN", "starting_structure": "a measured one from the Crystallography Open Database", "before_relaxation": {"space_group": "Pm-3m", "cell": {"a": 3.864}, "sites": [["Fe", "1a", 0, 0, 0], ["Pt", "3c", 0, 0.5, 0.5]]}}, "values": {"volume_Å3_per_atom": 14.65, "density_g_per_cm3": 18.17, "formation_energy_eV_per_atom": -0.298, "cohesive_energy_eV_per_atom": 5.71, "band_gap_eV": 0.0, "magnetic_order": "antiferromagnetic", "net_spin_moment_μB_per_formula_unit": 0.0, "largest_atomic_spin_moment_μB": 3.62}, "measured": ["Measured at an unlisted temperature: a = 3.864 Å (The Canadian Mineralogist 13, 117, 1975; COD 9013737). The relaxed volume is 1.6% larger."], "notes_on_the_results": {"notes": ["Relaxed FePt₃: space group Pm-3m, 4 atoms in the primitive cell, 14.65 Å³ per atom, 18.17 g/cm³", "Neighbours: Fe has 12 Pt at 2.75 Å [cuboctahedron]. Pt has 4 Fe at 2.75 Å and 8 Pt at 2.75 Å [cuboctahedron]. The shortest Fe–Fe distance is 3.88 Å.", "Formation energy: −0.298 eV per atom, from ferromagnetic bcc Fe (space group Im-3m) and fcc Pt (space group Fm-3m).", "Cohesive energy: 5.71 eV per atom, from free atoms. The elements' own are Fe 4.66, Pt 5.65. These all leave out spin–orbit coupling, which usually lowers a free atom's energy more than a bound one's, and so would probably lower the crystal's cohesive energy by up to about 0.42 eV per atom.", "Magnetism: antiferromagnetic, with no net moment. Spins are opposed in 1/3 of the Fe–Fe pairs at 3.88 Å and in 2/3 at 5.49 Å. The spins form alternating (100) layers, 3.9 Å apart. The moments within atomic spheres, whose radii are about 0.4 of each atom's shortest bond and so grow with it, are Fe ±3.62; Pt ±0.16 and 0.00 μB.", "This is the lowest state found from seven collinear starts. On the structure relaxed from parallel spins, rougher runs with fewer k-points give the states these energies in meV per Fe, by the share of Fe–Fe pairs that are opposed: this order (1/3 at 3.89 Å), −32; half at 3.89 Å, −31; 2/3 at 3.89 Å, −27; parallel, 0; all at 3.89 Å, +61. With each relaxed and with the full k-points, this state lies 31 meV per Fe below parallel spins. The list leaves out the state without moments, which lies at +2184.", "This order strains the crystal by up to 0.9%, which is averaged out in the structure above.", "Band gap (r²SCAN): none, so it is a metal. The density of states at the Fermi level, averaged over about 0.1 eV, is 0.74 per eV per atom."]}, "run_times": {"this_calculation": ["VASP, r²SCAN single point, 10 runs (light settings): from 43 s (4 atoms, 5×5×5 k-mesh, spin-polarised) to 8.3 min (8 atoms, 216 k-points, spin-polarised) on 4 vCPUs (AMD EPYC), summing to 33 min.", "VASP, r²SCAN single point, 2 runs (spin-polarised): 6.2 min (8 atoms, 384 k-points) and 20 min (16 atoms, 128 k-points, light settings) on 16 vCPUs (AMD EPYC).", "The learned potential PET-OMat, finite-difference Hessian to precondition DFT's relaxation, 3 runs: from 10 s (4 atoms) to 14 s (8 atoms) on 4 vCPUs (AMD EPYC), summing to 36 s.", "VASP, r²SCAN relaxation (4 atoms, 500 k-points, spin-polarised, 2 steps): 3.2 min on 4 vCPUs (AMD EPYC).", "VASP, r²SCAN relaxation, 2 runs (spin-polarised): 3.3 min (4 atoms, 2,048 k-points, 2 steps) and 8.0 min (8 atoms, 192 k-points, 3 steps) on 16 vCPUs (AMD EPYC).", "VASP, r²SCAN single point with band energies (8 atoms, 384 k-points, bands at 121 k-points, spin-polarised): 9.3 min on 16 vCPUs (AMD EPYC).", "Together these used 15 vCPU-hours."]}}